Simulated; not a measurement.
{"formula": "Sr5Bi3O12", "space_group": "P-1", "property": "relaxed structure and formation energy", "method": {"name": "r²SCAN", "program": "dft", "known_error": "On oxides and halides in our tests, it missed measured formation enthalpies by 0.07 eV per atom and volumes by 1% on average. Its competing phases and elements may have used one too. Put on one zero, their energies agreed within 0.13 meV per atom in nine of ten, but about one magnetic run in fifty ended in another state."}, "notes": ["A learned potential took the relaxation's first steps, and DFT finished it. No distortion of lower symmetry was looked for, except any that an order of spins or orbitals brings, so the crystal may be unstable against one.", "The values with spin–orbit coupling rest on a further run, with no atom moved. All the others leave it out. In our tests on four compounds of Pb, formation energies lay 0.12 eV per atom below measured enthalpies on average without the coupling, and 0.03 below with it.", "The hull is built from a list of measured and predicted phases of these elements, in the same method. Most of those were relaxed by a learned potential and then loosely by DFT, which in a few left the potential's cell as it was.", "Without spin–orbit coupling, which lowers free atoms of Tl, Pb, Bi and Po, the cohesive energy is too high.", "The states at the Fermi level are averaged over about 0.1 eV.", "A label such as Sr1 counts that element's sites, in the structure's order.", "The formation energy is relative to fcc Sr (ferromagnetic in r²SCAN, unlike the real metal; the moments lower it by about 8 meV per atom), rhombohedral Bi and O₂ molecules.", "The relaxed crystal is itself among the listed phases, one from the Materials Project."], "caution": "Some of these results are doubtful; see the notes after them.", "structure": {"cell": {"a": 5.95, "b": 6.119, "c": 8.489, "alpha": 89.67, "beta": 89.82, "gamma": 89.97}, "sites": [["Sr", "1a", 0, 0, 0], ["Sr", "2i", 0.0152, 0.5513, 0.7571], ["Sr", "2i", 0.4889, 0.0484, 0.7553], ["Bi", "1b", 0, 0, 0.5], ["Bi", "1e", 0.5, 0.5, 0], ["Bi", "1h", 0.5, 0.5, 0.5], ["O", "2i", 0.1048, 0.0425, 0.2724], ["O", "2i", 0.2087, 0.2822, 0.5628], ["O", "2i", 0.2125, 0.3252, 0.9543], ["O", "2i", 0.2863, 0.7896, 0.556], ["O", "2i", 0.33, 0.786, 0.9493], ["O", "2i", 0.3966, 0.5409, 0.2507]], "relaxed_in": "r²SCAN", "before_relaxation": {"source": "a calculated one from the Materials Project", "space_group": "P-1", "cell": {"a": 5.962, "b": 6.135, "c": 8.505, "alpha": 89.71, "beta": 89.83, "gamma": 89.99}, "sites": [["Sr", "1a", 0, 0, 0], ["Sr", "2i", 0.0155, 0.552, 0.757], ["Sr", "2i", 0.4886, 0.049, 0.7551], ["Bi", "1b", 0, 0, 0.5], ["Bi", "1e", 0.5, 0.5, 0], ["Bi", "1h", 0.5, 0.5, 0.5], ["O", "2i", 0.1059, 0.043, 0.2713], ["O", "2i", 0.2093, 0.2825, 0.5629], ["O", "2i", 0.2117, 0.3243, 0.9531], ["O", "2i", 0.2866, 0.7894, 0.5562], ["O", "2i", 0.3292, 0.7867, 0.9482], ["O", "2i", 0.3958, 0.5411, 0.2507]]}}, "values": {"formation_energy_eV_per_atom": -2.145, "energy_above_hull_meV_per_atom": 8, "cohesive_energy_eV_per_atom": 4.64, "band_gap_eV": 0.0, "states_at_fermi_level_per_eV_per_atom": 0.14, "unenhanced_sommerfeld_coefficient_mJ_per_K2_per_mol_of_atoms": 0.34, "density_g_per_cm3": 6.75, "volume_Å3_per_atom": 15.45, "magnetic_order": "none", "formation_energy_with_spin_orbit_eV_per_atom": -2.075, "band_gap_with_spin_orbit_eV": 0.0, "states_at_fermi_level_with_spin_orbit_per_eV_per_atom": 0.14, "dimensions_of_bonding": 3, "is_polar": false, "nearest_neighbours_Å": {"Bi–O": 2.04, "Sr–O": 2.39}, "neighbours": {"Sr1": "6 O (2 at 2.39, 2 at 2.40 and 2 at 2.41 Å) [SrO₆ octahedron, angles 86 to 94°]", "Sr2 and Sr3": "8 O at 2.47 to 3.19 Å [more O from 3.55 Å]", "Bi1": "6 O (2 at 2.04, 2 at 2.19 and 2 at 2.20 Å) [BiO₆ octahedron]", "Bi2": "6 O (4 at 2.06 and 2 at 2.23 Å) [BiO₆ octahedron]", "Bi3": "6 O (2 at 2.22, 2 at 2.23 and 2 at 2.25 Å) [BiO₆ octahedron, angles 86 to 94°]", "O1": "1 Bi at 2.04 Å and 3 Sr (1 at 2.41, 1 at 2.49 and 1 at 2.60 Å)", "O2 and O4": "2 Bi at 2.19 to 2.25 Å (148 to 150° apart) and 3 Sr (2 at 2.60 to 2.76 and 1 at 3.12 to 3.19 Å)", "O3 and O5": "1 Bi at 2.06 Å and 4 Sr (2 at 2.39 to 2.48 and 2 at 2.88 to 2.92 Å)", "O6": "2 Bi at 2.22 and 2.23 Å (145° apart) and 2 Sr at 2.52 and 2.60 Å"}, "shortest_distances_of_other_pairs_Å": {"Sr–Sr": 3.44, "Sr–Bi": 3.47}, "lowest_mixture_of_other_formulas": [{"formula": "Sr4Bi2O9", "space_group": "P2_1/c", "share_of_atoms": 0.75, "formation_energy_eV_per_atom": -2.206, "structure_is_by_analogy": true}, {"formula": "SrBiO3", "space_group": "P2_1/c", "share_of_atoms": 0.25, "formation_energy_eV_per_atom": -1.995, "structure_is_from": "the Materials Project"}], "energy_above_that_mixture_meV_per_atom": 8}, "notes_on_the_results": {"notes": ["Learned potentials relaxed some other structures of this formula and put them higher, and DFT didn't calculate them. The nearest is in space group P4/mmm, and is estimated to lie about 135 meV per atom higher.", "No moments survive from a start with parallel spins.", "By the formula's charges, its Bi has a partly filled s shell, so in the real crystal those ions may split into two valences and open a gap. In our tests BaBiO₃, SrBiO₃ and BiO₂ were metals with one Bi site, but had gaps in lower forms with two."]}, "run_times": {"relaxation_and_ground_state": ["The learned potential PET-MAD, first guess at the structure, which DFT may not use (20 atoms): 13 s on 4 vCPUs (Intel Xeon).", "r²SCAN single point, 4 runs (20 atoms): from 9 s (64 k-points, light settings) to 24 s (280 k-points) on 16 vCPUs (AMD EPYC), summing to 54 s.", "r²SCAN relaxation (20 atoms, 120 k-points, 5 steps): 20 s on 16 vCPUs (AMD EPYC).", "r²SCAN single point with band energies (20 atoms, 150 k-points, bands at 370 k-points): 32 s on 16 vCPUs (AMD EPYC).", "r²SCAN single point with density of states (20 atoms, 64 k-points, 512-point k-mesh for the density of states): 15 s on 16 vCPUs (AMD EPYC).", "r²SCAN+SOC single point with density of states (20 atoms, 64 k-points, 512-point k-mesh for the density of states): 1.8 min on 16 vCPUs (AMD EPYC).", "Together these used 61 vCPU-minutes."]}}